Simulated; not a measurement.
{"formula": "Ca6Sn2NCl", "space_group": "Fm-3m", "property": "Mössbauer parameters", "of": {"nucleus": "119Sn"}, "method": {"name": "r²SCAN+rVV10", "program": "dft", "known_error": "In our tests its isomer shifts missed 27 measured ones by 0.12 mm/s on average, and its splittings were typically a quarter off, and too large for tin(II)."}, "notes": ["The parameters are for atoms at rest. Velocities are for the γ ray of 23.87 keV.", "The isomer shift is against CaSnO₃ or SnO₂, from the density at the nucleus by a straight line that is fitted to the measured shifts of 27 sites. How well it ranks similar crystals hasn't been tested.", "The values leave out spin–orbit coupling.", "The remaining notes are on the crystal's structure and ground state.", "The ground state's two gaps alone don't show whether spin–orbit coupling has inverted the bands.", "With spin–orbit coupling a gap in r²SCAN+rVV10 is usually too narrow, unless the bands are inverted, so it needn't be nearer the real one than the gap without."], "caution": "The crystal's structure or ground state is in some doubt; see the notes after the results.", "values": {"sites": {"Sn": {"isomer_shift_mm_per_s": 1.71, "quadrupole_splitting_mm_per_s": 0}}}, "structure": {"cell": {"a": 10.089}, "sites": [["Ca", "24e", 0.2319, 0, 0], ["Sn", "8c", 0.25, 0.25, 0.25], ["N", "4a", 0, 0, 0], ["Cl", "4b", 0.5, 0.5, 0.5]], "relaxed_in": "r²SCAN+rVV10", "starting_structure": "a calculated one from the Alexandria database"}, "ground_state": {"method": "r²SCAN+rVV10", "program": "dft", "energy_above_hull_meV_per_atom": 7, "magnetic_order": "none"}, "notes_on_the_results": {"notes": ["By Löwdin's projections, Sn's valence shell holds 1.46 s and 3.66 p electrons. These counts move charge from anions to cations, so they compare only between sites with like neighbours, and to about 0.03 electron. In a few test crystals an s electron was worth about +3.6 mm/s of shift, and a p electron −0.4.", "The remaining notes are on the crystal's structure and ground state.", "In r²SCAN+rVV10, a gap as narrow as this crystal's is often half the real one, or less."]}, "run_times": {"this_property": ["r²SCAN+rVV10 single point with electric field gradients (10 atoms, 6×6×6 k-mesh): 21 s on 4 vCPUs (Intel Xeon).", "r²SCAN+rVV10 single point (10 atoms, 6×6×6 k-mesh): 29 s on 4 vCPUs (Intel Xeon).", "Together these used 3.3 vCPU-minutes."]}}